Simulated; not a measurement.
{"step": "Ge–H + H in a bond of the channel → bare Ge + H₂, in a cell of charge −1", "site": "a dangling bond on Ge, backed by three Ge", "place": "1.5 Å into the Ge from interface 2, Ge(001) under GeO₂", "stack": "GeO₂ on Ge(001)", "series": ["H that takes the H off one passivated site (at H102, a dangling bond on Ge, backed by three Ge) in a stack of GeO₂ on Ge(001), by that H", "the step X–H + H in a bond of the channel → bare X + H₂, in a cell of charge −1 (X is the site's own atom), at the dangling bonds in a stack of GeO₂ on Ge(001)"], "model": "The clean cell has 193 atoms and is 11.4 × 11.4 Å in the plane. It repeats 18 Å of Ge and 11 Å of amorphous GeO₂, with no vacuum. In the plane the Ge has r²SCAN's lattice constant (a = 5.677 Å). The film is one small, fully bonded network of about 3.6 g/cm³, which stands in for the glass. The channel's atoms with one, two and three bonds to O number 4, 4 and 0 at interface 1, and 1, 4 and 3 at interface 2. The cell is one of 48 networks that were annealed by switching bonds under a model of springs, with six H atoms on chosen sorts of site. The learned potential PET-MAD relaxed the lowest, and r²SCAN chose among eight for a low energy, a clean gap, a small field in the channel and a usual density. The cell was aged until 47 anneals and pushes with PET-MAD proposed nothing that r²SCAN put 0.01 eV lower. r²SCAN then relaxed its atoms and its period. A real interface has many local structures, and this is only one.", "method": "Plane-wave PAW DFT in our DFT code, with waves that fade out about a cutoff of 510 eV and end at 561, the one k-point (¼, ¼, ¼) and 0.01 eV of Gaussian smearing. A model of springs sketched routes for this step, with its possible partners and the sides from which they meet. A learned potential followed those, and proposed 4 routes. The meta-GGA r²SCAN took a single point at each one's top, and relaxed the ends of each, with all atoms free in a fixed lattice. It ran a climbing-image nudged elastic band of five inner images on 3 of them, and the one with about the lowest top is given, with a preference for the named bonds and for low ends. The screened hybrid HSE06 then relaxed that route's ends and band again. The values in the double range-separated hybrid HISS are single points on HSE06's structures. A charge's periodic images are removed by this study's own solution of Komsa and Pasquarello's model for layered dielectrics. A band edge is the bulk's in the same functional, lined up by the potential in its layer. Every functional's start, top and end were solved with a search for lower electronic states. This is one step at one site of one model, and another mechanism can be lower. The energies have no vibrations, tunnelling or temperature.", "known_errors": "Against 10 measured activation energies of H₂'s reaction with dangling bonds and of the H's loss, with zero-point terms, HSE06 was 0.35 eV off on average (16% of their size). That missed our marks, but beat predicting no change between like cases. The others' mean misses were: HISS 0.36 eV (17%), r²SCAN 0.39 eV (18%). At the Si and Ge of a channel, its barriers counted from H₂ in the gas were on average 0.33 eV too low (21%), and its energies to free an H atom 0.48 eV too high (18%). Some of the measured barriers count from H₂ dissolved in the oxide, which could move that first error by 0.1 eV (6%) either way. Those are all in Si, SiGe, SiC or SiO₂, and no other material's, passivant's or step's energy was checked. This stack's HSE06 barrier for holes from Ge into amorphous GeO₂, as a mean over its interfaces, is 0.64 eV (16%) under the median of 3 laboratories' measurements, which span 0.9 eV. In 162 cases drawn at random, a wider search from another seed found a top over 0.1 eV lower in r²SCAN for 11, by up to 1.05 eV (65% of its barrier). In 124 cases, VASP's r²SCAN barrier on the same structures differed by 0.01 eV on average (0.9%). A site alone was relaxed once from the clean stack's structure, with no search for lower forms. ", "notes": ["In HSE06 and r²SCAN H195 starts on Ge128 alone, and not midway in a bond.", "In HSE06 and r²SCAN an atom over 5 Å away moves by over 0.4 Å between the ends, so the energies may include a change in the stack itself.", "In r²SCAN the program warned that an end may lie above its minimum, which would make the barrier from it too low.", "In r²SCAN another route's end, with the products placed otherwise, lies 0.38 eV under this one's, so the barrier from there is that much higher."], "conventions": "The reaction energy is the end's less the start's. Each is this route's own local minimum, with the reactants or the products side by side, and their lowest form can lie well under it. Atoms keep their numbers in the clean stack, but for added ones and the site's own H, which follow those, and z runs across the layers. Each near atom is given in one periodic image, so a bond may cross the cell's edge. An IAO charge is an atom's charge in our DFT code's intrinsic atomic orbitals. This thin cell's gap is wider than the bulk's, so it can hold a carrier on atoms that it would leave in a thick layer.", "bonds_in_HSE06": {"broken": ["Ge4–H194", "Ge128–H195"], "formed": ["Ge3–Ge128", "H194–H195"]}, "barrier_eV": {"HSE06": 1.34, "HISS": 1.68, "r²SCAN": 1.22}, "reverse_barrier_eV": {"HSE06": 1.4, "HISS": 1.53, "r²SCAN": 1.35}, "reaction_energy_eV": {"HSE06": -0.06, "HISS": 0.15, "r²SCAN": -0.13}, "eV over the neutral dangling bond alone, H₂ in the gas and an electron at the conduction edge of Ge": {"start": {"HSE06": -0.1, "HISS": -0.39, "r²SCAN": 0.1}, "top": {"HSE06": 1.24, "HISS": 1.29, "r²SCAN": 1.32}, "end": {"HSE06": -0.16, "HISS": -0.25, "r²SCAN": -0.03}}, "agreement_of_the_functionals": {"spread_of_the_barrier": "0.46 eV, or 34% of HSE06's barrier", "all_give_the_reaction_energy_one_sign": false}, "paths": {"HSE06": {"distance_along_it_angstrom": [0.0, 1.0, 2.8, 4.32, 6.22, 7.31, 8.37], "uncorrected_energy_eV": [0.0, 0.05, 0.47, 1.29, -0.02, -0.05, -0.07], "lengths_angstrom": {"Ge3–Ge128": [3.58, 3.56, 3.21, 2.71, 2.62, 2.63, 2.62], "Ge3–H195": [2.15, 2.14, 2.51, 2.74, 3.47, 3.4, 3.6], "Ge4–H194": [1.52, 1.53, 1.53, 1.71, 2.68, 2.79, 2.92], "Ge128–H195": [1.51, 1.51, 1.51, 1.77, 2.78, 2.76, 3.14], "H194–H195": [3.81, 3.42, 2.55, 1.1, 0.74, 0.74, 0.74]}}, "r²SCAN": {"distance_along_it_angstrom": [0.0, 0.93, 2.5, 4.32, 5.76, 7.9, 8.94], "uncorrected_energy_eV": [0.0, -0.03, 0.06, 0.51, 1.18, -0.12, -0.13], "lengths_angstrom": {"Ge3–Ge128": [3.57, 3.58, 3.54, 3.14, 2.72, 2.63, 2.63], "Ge3–H195": [2.13, 2.14, 2.12, 2.59, 2.75, 3.4, 3.62], "Ge4–H194": [1.52, 1.52, 1.52, 1.52, 1.7, 2.77, 2.95], "Ge128–H195": [1.52, 1.52, 1.52, 1.52, 1.75, 2.8, 3.14], "H194–H195": [3.82, 3.81, 3.41, 2.53, 1.13, 0.74, 0.74]}}}, "hydrogen's_vibrations_in_r²SCAN": {"moving_atoms_with_all_others_held": ["H194", "H195"], "harmonic_modes_per_cm": {"start": [538, 617, 639, 718, 2032, 2153], "top": ["1023i", 545, 926, 956, 1032, 1459], "end": [253, 309, 377, 474, 590, 4418]}, "zero_point_energy_to_add_eV": {"barrier": {"H": -0.11, "D": -0.078}, "reverse_barrier": {"H": -0.093, "D": -0.066}, "reaction_energy": {"H": -0.017, "D": -0.012}}}, "rates": {"about": "Estimates as (kT/h) exp(−barrier/kT), with any zero-point term above, and with no entropy or tunnelling. They are for atoms that already lie as at that end, so the supply of a reactant isn't in them. A barrier under 0.15 eV has none, nor has a path with no top between its ends, or an end that is held or that lies over a dip. The isotope ratio is from the harmonic partition functions of the modes above. An error of 0.1 eV is a factor of 18 at 125 °C, and of 6 at 400 °C.", "forward at 125 °C": {"log10_per_second": {"HSE06": -2.7, "HISS": -7.0, "r²SCAN": -1.1}, "spread_in_decades": 5.9, "rate_over_that_with_D_for_every_moving_H": 3.0}, "forward at 400 °C": {"log10_per_second": {"HSE06": 3.9, "HISS": 1.4, "r²SCAN": 4.8}, "spread_in_decades": 3.4, "rate_over_that_with_D_for_every_moving_H": 2.0}, "reverse at 125 °C": {"log10_per_second": {"HSE06": -3.6, "HISS": -5.3, "r²SCAN": -3.0}, "spread_in_decades": 2.3, "rate_over_that_with_D_for_every_moving_H": 3.9}, "reverse at 400 °C": {"log10_per_second": {"HSE06": 3.4, "HISS": 2.4, "r²SCAN": 3.7}, "spread_in_decades": 1.3, "rate_over_that_with_D_for_every_moving_H": 2.7}}, "electrons_in_HSE06": {"gap of Ge, eV": 0.67, "start": {"iao_charges": {"H194": -0.05, "H195": -0.09, "Ge4": 0.08, "Ge3": -0.13, "Ge128": 1.36}, "localised orbitals over the valence edge of Ge": [{"eV": 0.14, "spin": "both", "filling": 1.0, "largest_shares": {"Ge3": 0.28, "H195": 0.08, "Ge12": 0.07, "Ge4": 0.06}}]}, "top": {"iao_charges": {"H194": 0.03, "H195": -0.12, "Ge4": -0.02, "Ge3": -0.11, "Ge128": 1.19}, "localised orbitals over the valence edge of Ge": [{"eV": -0.07, "spin": "both", "filling": 1.0, "largest_shares": {"Ge3": 0.16, "Ge4": 0.15, "H195": 0.13, "H194": 0.07}}]}, "end": {"iao_charges": {"H194": -0.01, "H195": 0.01, "Ge4": -0.01, "Ge3": -0.06, "Ge128": 1.25}, "localised orbitals over the valence edge of Ge": [{"eV": -0.19, "spin": "both", "filling": 1.0, "largest_shares": {"Ge4": 0.26, "Ge15": 0.08, "Ge3": 0.06, "Ge10": 0.05}}]}}, "ends_in_HSE06": {"start": [{"atom": "H194", "bonds_angstrom": {"Ge4": 1.524}}, {"atom": "H195", "bonds_angstrom": {"Ge128": 1.512}}, {"atom": "Ge4", "bonds_angstrom": {"H194": 1.524, "Ge15": 2.438, "Ge10": 2.458, "Ge3": 2.498}, "bond_angles_degrees": [102.8, 106.0, 107.2, 112.0, 113.3, 115.1]}, {"atom": "Ge3", "bonds_angstrom": {"Ge12": 2.444, "Ge11": 2.482, "Ge4": 2.498}, "bond_angles_degrees": [100.0, 100.6, 101.1]}, {"atom": "Ge128", "bonds_angstrom": {"H195": 1.512, "O168": 1.752, "O178": 1.763, "O163": 1.765}, "bond_angles_degrees": [106.6, 106.6, 107.4, 111.5, 111.9, 112.8]}], "end": [{"atom": "H194", "bonds_angstrom": {"H195": 0.742}}, {"atom": "H195", "bonds_angstrom": {"H194": 0.742}}, {"atom": "Ge4", "bonds_angstrom": {"Ge15": 2.527, "Ge10": 2.549, "Ge3": 2.652}, "bond_angles_degrees": [93.8, 101.4, 101.5]}, {"atom": "Ge3", "bonds_angstrom": {"Ge12": 2.506, "Ge11": 2.507, "Ge128": 2.624, "Ge4": 2.652}, "bond_angles_degrees": [98.6, 107.6, 109.4, 109.6, 111.3, 119.4]}, {"atom": "Ge128", "bonds_angstrom": {"O178": 1.765, "O168": 1.777, "O163": 1.786, "Ge3": 2.624}, "bond_angles_degrees": [98.4, 104.8, 104.9, 112.7, 116.2, 117.7]}]}, "near_atoms_in_HSE06_angstrom": {"start": {"H195": [-1.52, -0.93, 0.57], "H194": [1.76, 0.89, 1.25], "Ge128": [-1.88, -1.29, -0.86], "O163": [-0.35, -1.58, -1.7], "Ge4": [1.28, 0.66, 2.68], "O178": [-2.84, -0.04, -1.65], "Ge3": [-0.44, -1.13, 2.42], "O171": [0.99, 2.66, -0.2], "O169": [-1.6, 2.38, -1.29], "Ge130": [-3.05, 1.51, -0.87], "Ge109": [-0.09, -1.26, -3.38], "Ge120": [-0.52, 3.5, -0.51], "O168": [-2.86, -2.73, -0.78], "O175": [-0.05, 0.45, -3.7], "O173": [3.31, -1.58, -0.37], "O132": [2.75, -0.03, -2.54], "O162": [3.67, 1.27, -0.28], "O143": [-3.18, 1.36, 0.86], "Ge123": [2.74, 2.76, -0.09], "Ge113": [3.87, -0.18, -1.22], "Ge11": [-2.27, -0.17, 3.78], "Ge10": [0.49, 2.72, 3.78], "H101": [-2.73, -3.12, 1.86], "O190": [-1.54, -1.96, -4.08], "Ge15": [3.23, -0.11, 3.92], "Ge12": [0.42, -2.83, 3.95], "O154": [3.18, 3.35, 1.48], "Ge116": [-3.6, -3.86, -1.86], "Ge19": [-1.05, 1.42, 5.21]}, "top, those over 0.1 Å from the start": {"H195": [0.0, 0.0, 0.0], "H194": [0.75, 0.46, 0.66], "Ge128": [-1.16, -1.29, -0.34], "O163": [-0.03, -1.82, -1.64], "Ge4": [1.05, 0.57, 2.34], "O178": [-2.48, -0.29, -1.01], "Ge3": [-0.74, -1.23, 2.33], "O169": [-1.5, 2.33, -1.27], "Ge130": [-2.88, 1.38, -0.78], "Ge109": [0.14, -1.32, -3.28], "O168": [-2.22, -2.79, -0.35], "O175": [0.17, 0.4, -3.58], "O132": [2.93, 0.05, -2.5], "O162": [3.67, 1.26, -0.13], "O143": [-3.43, 1.67, 0.86], "Ge113": [3.95, -0.15, -1.12], "Ge11": [-2.46, -0.16, 3.69], "Ge10": [0.37, 2.61, 3.62], "H101": [-2.83, -3.06, 1.97], "O190": [-1.3, -1.95, -4.07], "Ge15": [3.03, -0.12, 3.69], "Ge12": [0.29, -2.89, 3.79], "Ge116": [-3.15, -3.67, -1.54], "Ge19": [-1.15, 1.38, 5.11]}, "end, those over 0.1 Å from the start": {"H195": [0.75, 0.71, -0.77], "H194": [0.99, 0.02, -0.67], "Ge128": [-1.38, -1.54, -0.22], "O163": [-0.14, -1.8, -1.48], "Ge4": [1.41, 0.89, 2.08], "O178": [-2.44, -0.29, -0.88], "Ge3": [-0.5, -0.95, 2.18], "O171": [1.05, 2.82, -0.13], "O169": [-1.47, 2.31, -1.2], "Ge130": [-2.88, 1.38, -0.75], "Ge109": [0.04, -1.3, -3.14], "O168": [-2.48, -2.92, -0.38], "O175": [0.11, 0.42, -3.47], "O132": [2.91, 0.05, -2.49], "O162": [3.75, 1.34, -0.19], "O143": [-3.56, 1.75, 0.81], "Ge113": [3.96, -0.12, -1.12], "Ge11": [-2.39, -0.11, 3.59], "Ge10": [0.5, 2.66, 3.66], "H101": [-2.8, -3.05, 2.02], "O190": [-1.41, -1.91, -3.93], "Ge15": [3.06, -0.01, 3.77], "Ge12": [0.3, -2.79, 3.68], "Ge116": [-3.32, -3.79, -1.64], "Ge19": [-1.09, 1.41, 5.08]}}, "other_routes_in_r²SCAN": ["Its top lies 0.16 eV over the given one's.", "Its top lies 0.25 eV over the given one's."], "run_times": ["r²SCAN relaxation in our DFT code (193 atoms): 119 s on 16 vCPUs (AMD EPYC).", "r²SCAN single point with a search for lower states in our DFT code, 5 runs (192 to 194 atoms): 159 to 248 s each on 16 vCPUs (AMD EPYC).", "sketches of the reaction's routes from a model of springs: 6 s on 2 vCPUs (Intel Xeon).", "searches for saddles and their ends with a learned potential, and not DFT (194 atoms): 29 s on one shared H100.", "r²SCAN single point in our DFT code, 4 runs (194 atoms): 56 to 182 s each on 16 vCPUs (AMD EPYC, Intel Xeon).", "r²SCAN relaxation of a reaction's end in our DFT code, 9 runs (192 to 194 atoms): 124 to 275 s each on 16 vCPUs (AMD EPYC, Intel Xeon).", "r²SCAN elastic band in our DFT code, 3 runs (194 atoms): 757 to 1,411 s each on 32 vCPUs (AMD EPYC, AMD EPYC 9755).", "HSE06 relaxation in our DFT code (193 atoms): 317 s on 32 vCPUs (AMD EPYC).", "HSE06 single point with a search for lower states in our DFT code, 2 runs (192 to 193 atoms): 40 to 48 s each on one H200.", "HSE06 relaxation of a reaction's end in our DFT code, 2 runs (194 atoms): 275 to 596 s each on 32 vCPUs (Intel Xeon).", "HSE06 elastic band in our DFT code (194 atoms): 2,885 s on 32 vCPUs (AMD EPYC).", "HSE06 single point with a search for lower states in our DFT code, 3 runs (194 atoms): 762 to 1,518 s each on 32 vCPUs (AMD EPYC, Intel Xeon).", "HSE06 relaxation of a reaction's end in our DFT code (192 atoms): 25 s on one H200.", "HISS single point with a search for lower states in our DFT code, 3 runs (194 atoms): 737 to 1,409 s each on 32 vCPUs (AMD EPYC, Intel Xeon).", "HISS single point with a search for lower states in our DFT code, 2 runs (192 to 193 atoms): 60 s each on one H200.", "r²SCAN displacements of hydrogen in our DFT code, 3 runs (194 atoms): 494 to 670 s each on 16 vCPUs (Intel Xeon)."]}